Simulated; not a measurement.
{"film": "Mo", "face": "Mo(110)", "precursor": "MoCp(CO)2(NO)", "co_reactants": ["O3"], "abbreviations": {"CpH": "cyclopentadiene, C5H6", "Cp": "cyclopentadienyl, C5H5"}, "about": "A calculated cycle of thermal atomic layer deposition (ALD), in growth on one face of the film itself, so it says nothing of nucleation on another material. Its values are calculated, and use a measurement only where they say so. The precursor and the process may never have been tried, and volatility wasn't calculated. * marks an adsorbed species, (g) a gas and (s) a solid. Formulas show which atoms are joined, and no multiple bonds.", "caveat": "In rev-vdW-DF2's tests of this slab with Cl, CO and an adatom, a finer k-mesh than the energies' moved an energy of adsorption by up to 0.03 eV (1.5%), a wider cell (where the site was the same) by 0.02 eV (0.8%), and more held layers by 0.02 eV (0.9%), where the percentages are of those energies' mean size. ", "series": ["Thermal ALD on Mo(110) with O3, in which the metal's precursor changes", "Thermal ALD on Mo(110) from MoCp(CO)2(NO), in which the co-reactant changes", "Thermal ALD from MoCp(CO)2(NO) and O3, in which the film or its face changes"], "conditions": "MoCp(CO)2(NO) at 10 Pa for 2 s, then O3 at 100 Pa for 10 s, each followed by 5 s in vacuum.", "method": {"slab": "The slab was cut from the crystal at rev-vdW-DF2's lattice (a = 3.149 Å), and is 6.7 Å thick, with its lowest 50% of atoms held.", "dft": "Plane-wave PAW DFT in our DFT code. Each adsorbed fragment and each step was calculated alone on a slab about 11 to 14 Å wide. Learned potentials proposed poses and paths, and rev-vdW-DF2 gave the structures and the adsorbates' harmonic vibrations. r²SCAN+rVV10, optB88-vdW and RPBE are single points on those. optB88-vdW is close kin to rev-vdW-DF2, so their agreement shows little. RPBE has no dispersion, and can leave a molecule unbound on those structures, which acts as a false barrier to its landing, so its kinetics means little for bulky precursors.", "network": "The steps were listed by rule: the loss of each ligand, the scissions of small fragments, chosen transfers of H and of ligands, and the ways to volatile products. A step outside that list may be faster. A metal complex or silane that any of our cycles doses is taken only in the pose in which it lands, even where a step makes it on the face. Some have a form that is lower by 0.2 to about 2 eV, so such a step can be far too slow. A larger ligand breaks down only by the one or two routes that a rough search with the learned potential PET-MAD found easiest, and takes H in one order. That choice matters: for one Ru precursor, adding other cycles' carbon fragments cut the growth 7 to 600 times, and the precursor's own deposition thousands of times.", "rates": "Harmonic transition-state theory, on the adsorbates' own modes less a saddle's lowest, with those under 50 cm⁻¹ raised to that, and ideal gases with their full entropy. There's no tunnelling, and equivalent paths count once. Diffusion and a molecule's landing in its adsorbed state are assumed to have no barrier. An atom joins or leaves a solid, with no barrier, as a bare adatom. On a flat face a lone one usually lies well above the solid, so the last ligand may leave more easily at a real step or island. A metal atom can also do so with one of the face's O, as at a kink, and in a further run with one halogen. Either can give etching, which may or may not be real. Where DFT's layers of a compound film's own elements, or of Al or Zn, gather into islands, atoms also pass straight between those and the solids, which can speed etching as well as growth, though a step's values are a lone adatom's. Other atoms first have to leave theirs.", "simulation": "Our own mean-field rate equations, with 15 sites a nm² and nothing fitted to measurements, ran from the clean face for up to 100 cycles. Residues can go on building up for thousands, so even a growth that isn't marked as still changing may later fall, or stop. By-products never return, one with a metal, Si or B but no C or H leaves no faster than its vapour pressure in that functional allows (where it isn't also a reactant, and the calculated solids and 100 Pa of O2 can make it up; RPBE's is often many powers of ten above the others', and can give false etching), and the face keeps its structure. In a cycle, residues stay on top and block the face, and a solid that their chemical potentials favour is only noted. The precursor was also run by itself, on the steps that all its cycles on this face share, and once more with its metal's carbides, nitrides, oxides and phosphides free to grow and one atomic layer of the film within reach. Any carbon of its own can also become graphite, with no barrier, in a third such run, and in no other. In those three its own O, and its N except on a nitride, are crowded as its other fragments are. No other solid has a surface of its own, so the model can miss the growth of an oxide that ends a real window. The cycles ended sooner only where they repeated exactly, or were very slow to integrate. Any others are marked as still changing if their deposit varied by over 5% plus 0.005 atoms a nm² in the last 30, unless they swing. A swing's mean can depend on the time steps. Bare foreign adatoms that are under 1e-20 a site name no solid, unless the face also holds islands of them, or bare carbon chains.", "crowding": "A fragment's binding weakens as in DFT's layers of it, or of one with the same two or more atoms other than H, and steeply beyond the densest, which a small cell can make too sharp for a large ligand. Any other, and NH3, is raised by the layer's spreading pressure times its van der Waals footprint, and if it's volatile by at most its binding. Any attraction in DFT's layers is left out, unless single atoms gather into islands. A gas with a calculated vapour pressure counts as volatile above 1e-4 Pa, a sharp switch that can itself start or stop the growth. Only this cycle's own layers lend their curves, so another cycle on this face may crowd the same fragment differently. A molecule that may lie on top of the layer takes almost no room, so one that evaporates slowly can pile up past a layer. A metal complex's saddle is raised as its reactants are, and any other by the mean of its two sides. There are no hydrogen bonds between unlike species, so NH3 and H2O are hindered too much. In 5678 of our rev-vdW-DF2 calculations of a fragment or a saddle in a layer of another, made after this rule was chosen, the mean rise was 0.52 eV, and 0.80 eV by this rule, whose mean error was 0.50 eV (77% of the rises' mean size). 40% of those layers were of O, CO, Cl or F, and 75% on pure metals. A full layer can jam, since a step's products need their whole size in it, which can give a false lack of growth. Growth can be very sensitive to those sizes: making one residue 7% smaller cut one cycle's a hundredfold, and giving fragments that differ only in H their own sizes, in place of one, moved some onsets by over 200 K, in several functionals alike. The model also assumes that H crowds only H, that bare metal atoms crowd only each other, that a co-reactant's own O, N, halogen, Si, B, Al or Zn species crowd only each other (but for O beside a halide or oxide precursor), and that all the rest crowd each other. In DFT's layers those groups do crowd each other. The assumption stands in for a real layer's defects and for reactions on top of it, so the groups' amounts can add up to more than a real face holds. One further run has a single group. Where a layer was calculated in two cells, and its lone fragment binds more strongly in the wider one than in the narrower, that gain is left out, as is any smaller repulsion."}, "checks_against_measurements": ["This model missed our pass mark against published processes (70% of each outcome right, and temperatures within 50 K, better than guessing their median and 75% in order). So did an earlier version, whose cases guided its changes. It ran at its own doses, on flat faces, and is fitted to no case, but wasn't built blind to any. Growth counted, self-limited or not, at any temperature that the paper tried, unless one foreign solid stayed favoured. The figures are rev-vdW-DF2's. Its new cases are too few for a pass. Of 6 processes that grew the metal, it grew it in 3, but all of those are just old cases with one more dose. In 6 that grew an oxide or a nitride, it grew no metal, but nothing else either. For 7 precursors, its temperatures of decomposition were a mean 219 K from the published ones (42% of the absolute temperature; +162 K with its sign), or 120 K (23%; +40 K) if their carbon can become graphite, against 85 K for guessing their median. Many of the published ones are only upper bounds, and one is disputed. On the old cases, which are no test of the changes, it grew the metal in 19 of the 24 that did (RPBE in 4, and rev-vdW-DF2 in 2 if every adsorbate crowds every other), and wrongly in 3 of the 11 that didn't. It was off by 78 K (16%; +58 K) in 18 lowest reported temperatures of growth, against 47 K for guessing, and by 267 K (50%; +255 K) in 8 of decomposition, or 126 K (24%; +37 K) with graphite, against 86 K. Temperatures outside 50 to 650 °C count as those ends, and without graphite 9 of the 15 precursors didn't decompose below 650 °C. Most of the processes that grew the metal burn the ligands of Ru, Rh or Ir, and none confirms the model's growth from a chloride, or of a silicide or an aluminide.", "The model also missed our pass mark on published processes for Co, Cu, Ni, Pt, W and four nitrides, with no silicide or aluminide among them. They were listed beforehand, but the model was then changed after runs on closely related cycles, and a few weren't calculated. In rev-vdW-DF2 it grew the metal in 13 of 15 that did (7 if every adsorbate crowds every other, and 4 in RPBE), though two of those were only a Cu precursor's own decomposition. The count stayed at 13 until more of nitrogen's steps were added, which made it 14, but that came after these results had been seen, so the gain is no test. It grew the metal in just 2 of 12 more that had been set aside as poorer tests. It grew a conducting nitride in 2 of 10 that did, and only from 450 °C. Of 28 that gave an oxide, another nitride or nothing, it wrongly grew the conductor in 11 (4 with that crowding), and nothing in 14. With O₂ or O₃ as the only co-reactant, all 12 processes of Co, Cu, Ni and W really gave oxides, but it gave the metal in 7. It was off by a mean 122 K (23% of the absolute temperature; +89 K with its sign) in 11 lowest reported temperatures of growth, most of all on the nitrides, against 79 K for guessing their median. In 11 temperatures of decomposition, many only bounds and none on Cu or Ni, it was off by 264 K (51%; +264 K), or 135 K (26%; +84 K) with graphite, against 66 K. Those figures count as 650 °C the 2 that didn't grow below that, and the 7 that didn't decompose (1 with graphite).", "Against the tabulated enthalpies of 26 whole reactions of 12 precursors (halides, carbonyls and RuO₄), for each molecule of precursor, the mean absolute error was 1.57 eV (47% of the mean size) in rev-vdW-DF2, 1.59 (47%) in r²SCAN+rVV10, 1.94 (57%) in optB88-vdW and 1.76 (52%) in RPBE. Every one was too far uphill in every method, so the methods' spread doesn't show this error. VASP repeated three of them in all but RPBE, and was a further 0.05 to 0.36 eV uphill (2% to 13% of the error). In rev-vdW-DF2, 93 differences between them of over 0.3 eV (5.1 on average) were 15% off, and 95% had the right sign. So rev-vdW-DF2 missed our pass mark (0.5 eV and 15%). For 3 that burn two precursors' ligands, the mean absolute error was 5.53 eV (8.9% of the mean size) in rev-vdW-DF2, 4.46 (7.1%) in r²SCAN+rVV10, 5.67 (9.1%) in optB88-vdW and 4.88 (7.8%) in RPBE. So rev-vdW-DF2 missed our pass mark (the same).", "Against 15 barriers of small molecules on Ru, Rh, Ir and NiAl, derived from measurements (three are those of functionals that match molecular beams, one of them RPBE), the mean absolute error was 0.41 eV (46% of the mean size) in rev-vdW-DF2, 0.50 (55%) in r²SCAN+rVV10, 0.35 (39%) in optB88-vdW and 0.16 (18%) in RPBE. On average rev-vdW-DF2 put the 7 from the gas 0.56 eV (77%) too low, the 5 splittings on the surface 0.29 eV (31%) too low and the 3 recombinations 0.28 eV (22%) too high. In rev-vdW-DF2, 29 differences between them of over 0.2 eV (0.87 on average) were 58% off, and 86% had the right sign. So rev-vdW-DF2 missed our pass mark (0.2 eV and 25%, with differences under 50% off and 85% right in sign). RPBE met it. Trends between faces are barely tested. No measured case had a halogen, a precursor or a large ligand, or was on Mo or a silicide.", "Against 9 binding energies of H, O and small molecules on Ru, Rh and Ir, derived from measurements, the mean absolute error was 0.33 eV (29% of the mean size) in rev-vdW-DF2, 0.49 (43%) in r²SCAN+rVV10, 0.33 (29%) in optB88-vdW and 0.29 (25%) in RPBE. In rev-vdW-DF2, all of them were too strong. RPBE's error is mostly that of NH₃ and two alkanes, which it binds too weakly or not at all. In rev-vdW-DF2, 7 differences between them of over 0.2 eV (0.61 on average) were 25% off, and 100% had the right sign. So rev-vdW-DF2 missed our pass mark (0.2 eV and 25%, with differences under 50% off and 85% right in sign). Trends between faces are barely tested. No measured case had a halogen, a precursor or a large ligand, or was on Mo or a compound."], "this_network": {"fragments": 102, "steps": {"with a saddle": 165, "with no saddle on their lowest proposed path": 4, "with an estimated top": 10, "dropped, since a fragment of theirs falls apart by itself": 1}, "layers": 18}, "how_steps_are_given": "Each functional's list is the reaction energy and the barrier (electronic, in eV), and log10 of the rate constant per second at 200, 300 and 400 °C. All are for the bare face, and count from reactants that lie apart, so crowding changes them. A rate is the constant times each reactant's coverage, and a landing's is for one site at its dose's pressure. The bonds and the prefactor are rev-vdW-DF2's, and the prefactor goes with the electronic barrier at 300 °C. The lists of fastest steps rank only scissions, chosen transfers and desorption, and not additions or most other reverse steps, which may be faster.", "cycle": {"simulation": "rev-vdW-DF2's at 350 °C", "outcome": "self-limited growth, with solid MoO2 favoured", "its last cycle's balance for each Mo atom, to two figures, without traces but with side reactions, which an endless supply of gas can make huge": "MoCp(CO)2(NO)(g) + 1.4e+07 O3(g) → Mo(s) + 0.39 CpH(g) + 2.7 CO2(g) + 2.4 CO(g) + 1.3 H2(g) + 0.093 N2(g) + 0.81 NO(g) + 2e+07 O2(g)", "doubt": "For its gases to leave at 350 °C, the model's crowding has to weaken their binding: NO's by at least 1.6 eV. On a real face they may stay, or react in another way.", "route": "One closed route along that cycle's net flows, for one unit of Mo. Others run beside it, so its net reaction needn't be the balance.", "net": {"reaction": "MoCp(CO)2(NO)(g) + 17/18 O3(g) → Mo(s) + 5/6 CpH(g) + 2 CO2(g) + 5/6 CO(g) + NO(g)", "electronic energy, and free energy at 200, 300 and 400 °C with each gas at 1 bar, in eV": {"rev-vdW-DF2": [-4.41, -6.28, -6.65, -7.02], "r²SCAN+rVV10": [-4.88, -6.75, -7.12, -7.48], "optB88-vdW": [-4.45, -6.32, -6.69, -7.06], "RPBE": [-4.76, -6.63, -7.0, -7.37]}, "agreement": "The functionals agree on the sign at 300 °C, where they differ by up to 0.47 eV, or 7% of its mean size.", "by_other_methods": {"about": "Enthalpy at 298 K, partly from measurement. The gases and the solid's free atoms are in each method, in Gaussians, with rev-vdW-DF2's vibrations. The atoms condense by their elements' measured enthalpies of sublimation (CRC Handbook, 2000), and a compound forms from its elements in rev-vdW-DF2. It has no spin–orbit coupling, whose lowering of a heavy atom would put deposition further downhill. No rate or simulation uses it. Against the tabulated enthalpies of 12 reductions of gaseous halides and oxides by H₂, the mean absolute error was 0.46 eV (20% of the mean size) in ωB97M-V, 0.55 (23%) in ωB97M(2) and 0.35 (15%) in CCSD(T). So ωB97M-V missed our pass mark (0.5 eV and 15%). On the 26 reactions by which the slabs' methods were checked, the mean absolute error was 0.72 eV (21% of the mean size) in ωB97M-V, 0.85 (25%) in ωB97M(2) and 0.32 (9.4%) in CCSD(T). On the 3 that burn ligands, the mean absolute error was 1.68 eV (2.7% of the mean size) in ωB97M-V, 1.68 (2.7%) in ωB97M(2) and 0.32 (2.1%) in CCSD(T) (on the 1 that gave a value). No scored case had Rh or Ir.", "enthalpy_at_25_°C_eV": {"CCSD(T)": -6.22, "ωB97M-V": -7.18, "ωB97M(2)": -6.06}}}, "doses": [{"dose": "MoCp(CO)2(NO)", "sum": "MoCp(CO)2(NO)(g) + MoO(Cp)* → Mo(s) + MoCpN(CO)2* + 5/6 CpH(g) + 5/6 CO(g) + 7/6 O*", "steps": [{"step": "MoCp(CO)2(NO)(g) → MoCp(CO)2(NO)*", "rev-vdW-DF2": [-6.14, 0.0, 3.7, 3.7, 3.6], "r²SCAN+rVV10": [-6.77, 0.0, 3.7, 3.7, 3.6], "optB88-vdW": [-5.96, 0.0, 3.7, 3.7, 3.6], "RPBE": [-3.51, 0.0, 3.7, 3.7, 3.6]}, {"step": "MoCp(CO)2(NO)* → MoCpN(CO)2* + O*, with no saddle by assumption", "note": "Many starts of MoCp(CO)2(NO)* fell apart as they relaxed on the learned potential PET-MAD, so the simulation lets it split and rejoin with no saddle, beside any path that has one. DFT didn't test that.", "reaction_energy_eV": {"rev-vdW-DF2": -3.84, "r²SCAN+rVV10": -4.08, "optB88-vdW": -3.86, "RPBE": -3.71}}, {"step": "MoO(Cp)* → Mo(Cp)* + O*", "rev-vdW-DF2": [-0.11, 0.54, 7.0, 7.9, 8.6], "r²SCAN+rVV10": [-0.08, 0.56, 6.8, 7.8, 8.5], "optB88-vdW": [-0.06, 0.6, 6.4, 7.4, 8.2], "RPBE": [-0.06, 0.68, 5.5, 6.7, 7.6], "bonds_at_the_saddle": "Mo–O 2.70 Å", "log10_prefactor": 12.7}, {"step": "Mo(Cp)* → Mo* + (Cp)*", "times": "5/6", "rev-vdW-DF2": [-0.03, 0.15, 11.0, 11.3, 11.5], "r²SCAN+rVV10": [-0.05, 0.18, 10.7, 11.1, 11.3], "optB88-vdW": [-0.07, 0.11, 11.4, 11.7, 11.9], "RPBE": [-0.12, 0.11, 11.4, 11.6, 11.8], "bonds_at_the_saddle": "Mo–C 3.27 Å", "log10_prefactor": 12.6}, {"step": "Mo(Cp)* → Mo(cyclo[CCHCHCHCH])* + H*", "times": "1/6", "rev-vdW-DF2": [-0.29, 0.75, 6.6, 7.8, 8.7], "r²SCAN+rVV10": [-0.35, 0.75, 6.5, 7.7, 8.6], "optB88-vdW": [-0.28, 0.74, 6.7, 7.9, 8.7], "RPBE": [-0.27, 0.72, 6.9, 8.0, 8.9], "bonds_at_the_saddle": "C–H 1.82 Å", "log10_prefactor": 14.4}, {"step": "Mo(cyclo[CCHCHCHCH])* → Mo* + cyclo[CCHCHCHCH]*", "times": "1/6", "rev-vdW-DF2": [-0.05, 0.16, 10.1, 10.5, 10.7], "r²SCAN+rVV10": [-0.11, 0.12, 10.6, 10.9, 11.1], "optB88-vdW": [-0.08, 0.14, 10.3, 10.7, 10.9], "RPBE": [-0.12, 0.09, 10.9, 11.1, 11.3], "bonds_at_the_saddle": "Mo–C 3.01 Å", "log10_prefactor": 11.9}, {"step": "cyclo[CCHCHCHCH]* → cyclo[CCCHCHCH]* + H*", "times": "1/6", "rev-vdW-DF2": [-0.54, 0.57, 8.4, 9.3, 9.9], "r²SCAN+rVV10": [-0.61, 0.59, 8.2, 9.1, 9.7], "optB88-vdW": [-0.5, 0.62, 7.9, 8.8, 9.5], "RPBE": [-0.5, 0.6, 8.1, 9.0, 9.6], "bonds_at_the_saddle": "C–H 1.61 Å", "log10_prefactor": 14.3}, {"step": "cyclo[CCCHCHCH]* → CCHCHCHC*", "times": "1/6", "rev-vdW-DF2": [-0.43, 0.83, 5.1, 6.5, 7.5], "r²SCAN+rVV10": [-0.46, 0.81, 5.3, 6.7, 7.7], "optB88-vdW": [-0.48, 0.84, 4.9, 6.3, 7.4], "RPBE": [-0.44, 0.86, 4.7, 6.2, 7.2], "bonds_at_the_saddle": "C–C 1.97 Å", "log10_prefactor": 13.8}, {"step": "CCHCHCHC* → CCHCHCC* + H*", "times": "1/6", "rev-vdW-DF2": [-0.39, 0.6, 7.7, 8.6, 9.3], "r²SCAN+rVV10": [-0.49, 0.59, 7.8, 8.7, 9.3], "optB88-vdW": [-0.32, 0.69, 6.7, 7.8, 8.6], "RPBE": [-0.3, 0.72, 6.5, 7.6, 8.4], "bonds_at_the_saddle": "C–H 1.45 Å", "log10_prefactor": 13.9}, {"step": "CCHCHCC* → CHCC* + CHC*", "times": "1/6", "rev-vdW-DF2": [-0.28, 1.07, 2.7, 4.6, 5.9], "r²SCAN+rVV10": [-0.41, 1.03, 3.1, 4.9, 6.1], "optB88-vdW": [-0.2, 1.16, 1.7, 3.7, 5.1], "RPBE": [-0.21, 1.17, 1.6, 3.6, 5.1], "bonds_at_the_saddle": "C–C 1.90 Å", "log10_prefactor": 13.9}, {"step": "CHCC* → C2* + CH*", "times": "1/6", "rev-vdW-DF2": [-0.85, 0.48, 8.3, 9.1, 9.8], "r²SCAN+rVV10": [-0.97, 0.49, 8.2, 9.1, 9.7], "optB88-vdW": [-0.89, 0.47, 8.4, 9.2, 9.8], "RPBE": [-0.89, 0.48, 8.3, 9.2, 9.8], "bonds_at_the_saddle": "C–C 1.95 Å", "log10_prefactor": 13.4}, {"step": "CHC* → C2* + H*", "times": "1/6", "rev-vdW-DF2": [-0.15, 1.0, 3.8, 5.5, 6.6], "r²SCAN+rVV10": [-0.21, 1.02, 3.6, 5.3, 6.5], "optB88-vdW": [-0.14, 1.05, 3.3, 5.1, 6.3], "RPBE": [-0.1, 1.05, 3.3, 5.0, 6.3], "bonds_at_the_saddle": "C–H 1.39 Å", "log10_prefactor": 14.3}, {"step": "C2* + O* → CCO*", "times": "1/3", "rev-vdW-DF2": [2.17, 2.7, -15.2, -10.2, -6.7], "r²SCAN+rVV10": [2.36, 2.87, -17.0, -11.7, -8.0], "optB88-vdW": [2.22, 2.74, -15.7, -10.6, -7.0], "RPBE": [1.98, 2.7, -15.2, -10.2, -6.7], "bonds_at_the_saddle": "C–O 1.58 Å", "log10_prefactor": 13.5}, {"step": "CCO* → CO* + C*", "times": "1/3", "rev-vdW-DF2": [-0.3, 0.84, 4.9, 6.4, 7.5], "r²SCAN+rVV10": [-0.37, 0.89, 4.4, 6.1, 7.2], "optB88-vdW": [-0.3, 0.79, 5.4, 6.9, 7.9], "RPBE": [-0.23, 0.64, 7.0, 8.2, 9.1], "bonds_at_the_saddle": "C–C 1.78 Å", "log10_prefactor": 13.9}, {"step": "CH* + O* → HCO*", "times": "1/6", "rev-vdW-DF2": [1.84, 2.14, -9.7, -5.7, -2.9], "r²SCAN+rVV10": [2.01, 2.3, -11.4, -7.1, -4.1], "optB88-vdW": [1.86, 2.13, -9.7, -5.7, -2.9], "RPBE": [1.83, 2.15, -9.9, -5.8, -3.0], "bonds_at_the_saddle": "C–O 1.76 Å", "log10_prefactor": 13.1}, {"step": "HCO* → CO* + H*", "times": "1/6", "rev-vdW-DF2": [-0.12, 0.67, 7.5, 8.6, 9.4], "r²SCAN+rVV10": [-0.16, 0.69, 7.3, 8.4, 9.2], "optB88-vdW": [-0.1, 0.7, 7.2, 8.3, 9.2], "RPBE": [-0.27, 0.53, 9.0, 9.8, 10.4], "bonds_at_the_saddle": "C–H 1.42 Å", "log10_prefactor": 14.5}, {"step": "(Cp)* + H* → CpH*", "times": "5/6", "rev-vdW-DF2": [0.68, 0.93, 3.5, 5.2, 6.4], "r²SCAN+rVV10": [0.73, 0.98, 2.9, 4.7, 6.0], "optB88-vdW": [0.66, 0.98, 3.0, 4.7, 6.0], "RPBE": [0.63, 0.95, 3.3, 5.0, 6.2], "bonds_at_the_saddle": "C–H 1.48 Å", "log10_prefactor": 13.3}, {"step": "CpH* → CpH(g)", "times": "5/6", "rev-vdW-DF2": [2.52, 2.52, -8.9, -4.2, -0.9], "r²SCAN+rVV10": [2.81, 2.81, -12.0, -6.7, -3.1], "optB88-vdW": [2.36, 2.36, -7.2, -2.8, 0.3], "RPBE": [1.12, 1.12, 6.1, 8.1, 9.6], "log10_prefactor": 18.0}, {"step": "C* + O* → CO*", "times": "1/3", "rev-vdW-DF2": [1.73, 2.56, -13.8, -9.0, -5.7], "r²SCAN+rVV10": [1.88, 2.79, -16.1, -11.0, -7.4], "optB88-vdW": [1.71, 2.54, -13.5, -8.8, -5.5], "RPBE": [1.4, 2.42, -12.3, -7.8, -4.7], "bonds_at_the_saddle": "C–O 1.88 Å", "log10_prefactor": 13.5}, {"step": "CO* → CO(g)", "times": "5/6", "rev-vdW-DF2": [1.97, 1.97, -4.7, -1.1, 1.4], "r²SCAN+rVV10": [2.17, 2.17, -6.7, -2.8, -0.1], "optB88-vdW": [1.91, 1.91, -4.0, -0.5, 1.8], "RPBE": [1.45, 1.45, 0.9, 3.5, 5.3], "log10_prefactor": 16.2}, {"step": "Mo* → Mo(s)", "reaction_energy_eV": {"rev-vdW-DF2": -1.12, "r²SCAN+rVV10": -1.18, "optB88-vdW": -1.03, "RPBE": -0.99}}]}, {"dose": "O3", "sum": "MoCpN(CO)2* + 17/18 O3(g) + 7/6 O* → MoO(Cp)* + 2 CO2(g) + NO(g)", "steps": [{"step": "O3(g) → 3 O*", "times": "17/18", "note": "No minimum was found for O3*, whose pieces stand for it.", "rev-vdW-DF2": [-14.06, 0.0, 5.1, 5.0, 5.0], "r²SCAN+rVV10": [-15.0, 0.0, 5.1, 5.0, 5.0], "optB88-vdW": [-14.25, 0.0, 5.1, 5.0, 5.0], "RPBE": [-12.78, 0.0, 5.1, 5.0, 5.0]}, {"step": "MoCpN(CO)2* + O* → MoCp(CO)2(NO)*, with no saddle by assumption", "note": "Many starts of MoCp(CO)2(NO)* fell apart as they relaxed on the learned potential PET-MAD, so the simulation lets it split and rejoin with no saddle, beside any path that has one. DFT didn't test that.", "reaction_energy_eV": {"rev-vdW-DF2": 3.84, "r²SCAN+rVV10": 4.08, "optB88-vdW": 3.86, "RPBE": 3.71}}, {"step": "MoCp(CO)2(NO)* → MoCp(CO)(NO)* + CO*", "rev-vdW-DF2": [-0.04, 0.55, 7.5, 8.5, 9.2], "r²SCAN+rVV10": [-0.13, 0.54, 7.6, 8.6, 9.3], "optB88-vdW": [-0.08, 0.53, 7.6, 8.6, 9.3], "RPBE": [-0.17, 0.59, 7.0, 8.1, 8.9], "bonds_at_the_saddle": "Mo–C 2.58 Å", "log10_prefactor": 13.3}, {"step": "MoCp(CO)(NO)* → MoCp(NO)* + CO*", "rev-vdW-DF2": [0.85, 0.92, 3.4, 5.2, 6.4], "r²SCAN+rVV10": [0.84, 1.02, 2.4, 4.3, 5.7], "optB88-vdW": [0.83, 0.86, 4.1, 5.8, 6.9], "RPBE": [0.71, 0.71, 5.9, 7.2, 8.1], "bonds_at_the_saddle": "Mo–C 2.98 Å", "log10_prefactor": 13.3}, {"step": "MoCp(NO)* → Mo(Cp)* + NO*", "note": "Its top isn't a converged saddle, but is held where a learned potential's was.", "rev-vdW-DF2": [0.16, 1.0, 2.6, 4.5, 5.8], "r²SCAN+rVV10": [0.19, 1.05, 2.0, 4.0, 5.4], "optB88-vdW": [0.25, 0.92, 3.4, 5.1, 6.4], "RPBE": [0.58, 0.86, 4.1, 5.7, 6.9], "log10_prefactor": 13.2}, {"step": "Mo(Cp)* + O* → MoO(Cp)*", "rev-vdW-DF2": [0.11, 0.65, 5.6, 6.7, 7.6], "r²SCAN+rVV10": [0.08, 0.63, 5.7, 6.9, 7.7], "optB88-vdW": [0.06, 0.66, 5.5, 6.7, 7.5], "RPBE": [0.06, 0.74, 4.6, 5.9, 6.9], "bonds_at_the_saddle": "Mo–O 2.70 Å", "log10_prefactor": 12.4}, {"step": "CO* + O* → CO2*", "times": "2", "rev-vdW-DF2": [1.47, 1.74, -5.9, -2.7, -0.4], "r²SCAN+rVV10": [1.56, 1.86, -7.2, -3.8, -1.3], "optB88-vdW": [1.51, 1.76, -6.1, -2.8, -0.5], "RPBE": [1.58, 1.77, -6.2, -2.9, -0.6], "bonds_at_the_saddle": "C–O 1.66 Å", "log10_prefactor": 12.6}, {"step": "CO2* → CO2(g)", "times": "2", "rev-vdW-DF2": [1.55, 1.55, 0.1, 3.0, 5.0], "r²SCAN+rVV10": [1.77, 1.77, -2.2, 1.0, 3.3], "optB88-vdW": [1.54, 1.54, 0.2, 3.1, 5.1], "RPBE": [0.58, 0.58, 10.5, 11.6, 12.3], "log10_prefactor": 16.7}, {"step": "NO* → NO(g)", "rev-vdW-DF2": [3.82, 3.82, -23.5, -16.5, -11.5], "r²SCAN+rVV10": [3.96, 3.96, -24.9, -17.7, -12.6], "optB88-vdW": [3.8, 3.8, -23.2, -16.2, -11.4], "RPBE": [2.97, 2.97, -14.3, -8.9, -5.1], "log10_prefactor": 17.2}]}]}, "competing_reactions": {"fastest_steps_of_each_reactant_and_ligand": {"MoCp(CO)2(NO)*": [{"step": "MoCp(CO)2(NO)* → MoCpN(CO)2* + O*, with no saddle by assumption", "values": "as above"}, {"step": "MoCp(CO)2(NO)* → MoCp(CO)(NO)* + CO*", "values": "as above"}, {"step": "MoCp(CO)2(NO)* → MoCp(CO)2* + NO*", "rev-vdW-DF2": [-0.37, 0.52, 7.4, 8.3, 9.0], "r²SCAN+rVV10": [-0.49, 0.51, 7.4, 8.4, 9.0], "optB88-vdW": [-0.37, 0.53, 7.2, 8.2, 8.9], "RPBE": [-0.38, 0.55, 7.0, 8.0, 8.7], "bonds_at_the_saddle": "Mo–O 2.92 Å", "log10_prefactor": 12.8}, {"step": "MoCp(CO)2(NO)* → MoCp(CO)2(NO)(g)", "rev-vdW-DF2": [6.14, 6.14, -44.8, -33.3, -25.3], "r²SCAN+rVV10": [6.77, 6.77, -51.5, -38.9, -30.0], "optB88-vdW": [5.96, 5.96, -42.8, -31.7, -23.9], "RPBE": [3.51, 3.51, -16.7, -10.2, -5.6], "log10_prefactor": 20.7}], "(Cp)*": [{"step": "(Cp)* → CHCHCHCHCH*", "rev-vdW-DF2": [-0.53, 0.63, 6.7, 7.8, 8.6], "r²SCAN+rVV10": [-0.61, 0.65, 6.6, 7.7, 8.5], "optB88-vdW": [-0.52, 0.66, 6.4, 7.6, 8.4], "RPBE": [-0.46, 0.69, 6.2, 7.4, 8.2], "bonds_at_the_saddle": "C–C 2.00 Å", "log10_prefactor": 13.4}, {"step": "(Cp)* → cyclo[CCHCHCHCH]* + H*", "rev-vdW-DF2": [-0.31, 0.75, 6.2, 7.3, 8.2], "r²SCAN+rVV10": [-0.41, 0.75, 6.2, 7.4, 8.2], "optB88-vdW": [-0.29, 0.8, 5.7, 6.9, 7.8], "RPBE": [-0.27, 0.78, 5.9, 7.1, 8.0], "bonds_at_the_saddle": "C–H 1.51 Å", "log10_prefactor": 14.0}, {"step": "(Cp)* + O* → cyclo[CCHCHCHCH]* + OH*", "rev-vdW-DF2": [0.81, 1.51, -2.2, 0.4, 2.3], "r²SCAN+rVV10": [0.76, 1.51, -2.2, 0.4, 2.3], "optB88-vdW": [0.82, 1.55, -2.6, 0.1, 2.0], "RPBE": [0.83, 1.5, -2.1, 0.5, 2.4], "bonds_at_the_saddle": "C–H 1.58 Å, H–O 1.16 Å", "log10_prefactor": 13.7}], "CO*": [{"step": "CO* → C* + O*", "rev-vdW-DF2": [-1.73, 0.83, 3.9, 5.4, 6.4], "r²SCAN+rVV10": [-1.88, 0.9, 3.1, 4.7, 5.8], "optB88-vdW": [-1.71, 0.82, 4.0, 5.4, 6.4], "RPBE": [-1.4, 1.03, 1.8, 3.6, 4.9], "bonds_at_the_saddle": "C–O 1.88 Å", "log10_prefactor": 12.7}, {"step": "CO* → CO(g)", "values": "as above"}], "NO*": [{"step": "NO* → N* + O*", "note": "Its lowest proposed path had no saddle. Any further barrier is the height of a pose on that path over the lowest one.", "rev-vdW-DF2": [-3.16, 0.0, 13.0, 13.1, 13.1], "r²SCAN+rVV10": [-3.37, 0.0, 13.0, 13.1, 13.1], "optB88-vdW": [-3.22, 0.0, 13.0, 13.1, 13.1], "RPBE": [-3.12, 0.0, 13.0, 13.1, 13.1], "log10_prefactor": 13.1}, {"step": "NO* → NO(g)", "values": "as above"}]}, "the_precursor_alone": {"about": "One dose and purge of the precursor on the clean face at 400 °C, in rev-vdW-DF2's simulation.", "gases_given_off_less_taken_up_per_nm2": {"MoCp(CO)2(NO)(g)": -2.1, "CO(g)": 1.9, "H2(g)": 0.34, "N2(g)": 0.014, "HCN(g)": 0.0063}, "left_on_each_nm2": {"O*": 2.4, "MoCpN(CO)*": 1.9, "C2*": 0.4, "C*": 0.21, "N*": 0.11}, "one_of_its_routes": "MoCp(CO)2(NO)(g) → MoCpN(CO)* + CO(g) + O*", "steps": [{"step": "MoCp(CO)2(NO)(g) → MoCp(CO)2(NO)*", "values": "as above"}, {"step": "MoCp(CO)2(NO)* → MoCpN(CO)2* + O*, with no saddle by assumption", "values": "as above"}, {"step": "MoCpN(CO)2* → MoCpN(CO)* + CO*", "rev-vdW-DF2": [0.58, 1.05, 2.3, 4.2, 5.6], "r²SCAN+rVV10": [0.51, 1.08, 2.0, 4.0, 5.4], "optB88-vdW": [0.52, 1.01, 2.7, 4.6, 5.9], "RPBE": [0.33, 0.98, 3.0, 4.9, 6.1], "bonds_at_the_saddle": "Mo–C 2.70 Å", "log10_prefactor": 13.5}, {"step": "CO* → CO(g)", "values": "as above"}]}, "by_thermodynamics": {"about": "Each reactant's most favourable overall reaction by itself or with the film, whatever its rate, among the calculated solids and this network's gases, by rev-vdW-DF2's free energy at 300 °C.", "MoCp(CO)2(NO)": {"reaction": "33/2 Mo(s) + MoCp(CO)2(NO)(g) → 7 Mo2C(s) + Mo2N(s) + 3/2 MoO2(s) + 5/2 H2(g)", "electronic energy, and free energy at 200, 300 and 400 °C with each gas at 1 bar, in eV": {"rev-vdW-DF2": [-10.91, -11.78, -11.79, -11.84], "r²SCAN+rVV10": [-10.81, -11.68, -11.7, -11.74], "optB88-vdW": [-10.86, -11.73, -11.75, -11.79], "RPBE": [-6.62, -7.49, -7.5, -7.54]}, "agreement": "The functionals agree on the sign at 300 °C, where they differ by up to 4.29 eV, or 40% of its mean size."}, "O3": {"reaction": "3/2 Mo(s) + O3(g) → 3/2 MoO2(s)", "electronic energy, and free energy at 200, 300 and 400 °C with each gas at 1 bar, in eV": {"rev-vdW-DF2": [-10.72, -9.65, -9.43, -9.23], "r²SCAN+rVV10": [-11.53, -10.45, -10.24, -10.03], "optB88-vdW": [-11.21, -10.13, -9.92, -9.71], "RPBE": [-9.26, -8.18, -7.97, -7.76]}, "agreement": "The functionals agree on the sign at 300 °C, where they differ by up to 2.27 eV, or 24% of its mean size."}}, "decomposition_in_the_gas": {"method": "Single points in Gaussian bases in our DFT code, on PBE0-D3(BJ) structures, for the single steps that a search with the learned potential OrbMol-v2 found likeliest. Saddles have transition-state theory's rates, and bonds that break without one a ceiling, from rejoining at every collision. The rates are for 10 Pa of the vapour in 100 Pa of N2, and are forward ones alone, so less is lost where the products rejoin. Surfaces, chains and routes of several steps aren't counted, and can be far faster. Against 5 measured rates of silanes' and aluminium alkyls' eliminations at high pressure, the rates were off by a mean factor of 18.1 in ωB97M-V, 19.8 in PBE0-D3(BJ) and 86.0 in r²SCAN-D4. As free-energy barriers, in ωB97M-V, 8 differences between them of over 0.2 eV (0.68 on average) were 29% off, and 100% had the right sign. So ωB97M-V missed our pass mark (tenfold, with differences under 50% off and 85% right in sign). No transition metal's rate was checked, nor the slowing at low pressure. These rates aren't in the simulation.", "MoCp(CO)2(NO)": {"fastest_at_400_°C": "MoCp(CO)2(NO) → MoCp(CO)(NO) + CO", "log10 of a ceiling on the calculated channels' forward rate per second at 200, 300 and 400 °C": {"ωB97M-V": [-3.8, 0.0, 2.7], "PBE0-D3(BJ)": [-7.1, -2.7, 0.4], "r²SCAN-D4": [-8.1, -3.5, -0.3], "ωB97M(2)": [-5.1, -1.0, 1.8], "CCSD(T)": [-4.5, -0.5, 2.2]}}, "O3": {"fastest_at_400_°C": "O3 → O2 + O", "log10 of a ceiling on the calculated channels' forward rate per second at 200, 300 and 400 °C": {"ωB97M-V": [0.5, 1.8, 2.7], "PBE0-D3(BJ)": [0.5, 1.8, 2.7], "r²SCAN-D4": [-1.4, 0.2, 1.4], "ωB97M(2)": [0.3, 1.6, 2.5], "CCSD(T)": [-1.6, 0.1, 1.3]}}}}, "simulated_growth": {"about": "Simulated every 25 °C. Growth is the metal's atoms a nm² in the last cycle, and counts from 0.15. It's unlimited, as in chemical vapour deposition, if it's over 30 or if a dose of the precursor by itself still deposits over a quarter as much after 200 to 1,900 s of it, on the shared steps, which lack any traps or routes that this cycle's add. That deposit may then still be changing, by tenfold or more. What one reactant deposits otherwise is named at about that share, and etching is a net loss of the metal. Such rates assume an endless supply of gas. Self-limited growth needn't be saturated, since the cycle may clear the residues that stop a reactant by itself. A window is where growth is self-limited, the metal's share of the deposit is within 9 at.% of the film's, the precursor doesn't go on depositing with its residues, and no foreign solid is named. One is named only if it's favoured at the end of every dose (in unlimited growth, of the precursor's), among the elements and the incomplete set of compounds, nearly all binary, that were calculated. The face also has to hold over one atom a nm² of each of its foreign elements, even if only in whole ligands, so a solid may be favoured within a window too. Of several, the one that gains most for each of its atoms is named, though another may be more stable. Where the cycles swing, and no solid passes that test in all of them, one that passes it in over half of them is named. Wherever growth passed those tests as self-limited, up to five cycles were also run with the precursor's dose 100 times as long, and likewise with that of any co-reactant with Al or Zn. The precursor's part of a deposit is its metal, and that co-reactant's is all the rest. Unless that part was then under 4.5 atoms a nm², or under 7.5 times the usual growth, whole runs followed with the dose 10 and 100 times as long, and one that swings gives its mean. A rise from one length to the next is steep if each usual dose's length adds over 0.15 atoms a nm², and over a quarter of the usual growth. Growth doesn't count as self-limited where that part passes 45 atoms a nm² (80 for the precursor on a metal, with a co-reactant of Si or B, or with one of Al or Zn where the precursor alone deposits under 0.15) with or after a steep rise, even if it then levels off. Where the hundredfold dose gave under 45, but over 13.5 and over 22.5 times the usual growth, a dose 1,000 times as long was run too, which counts only if its own rise is steep. All those runs start from the clean face, which a longer dose can poison sooner, so a rise can be missed. The amounts are given up to 400 °C, and not for the further runs. All four functionals put every checked deposition from a halide, a carbonyl or RuO4 too far uphill, by about half of its enthalpy's mean size, so a lack of growth, or etching, may be false even where they agree.", "doubt": "With O2 or O3 alone, all 12 checked published processes of Co, Cu, Ni and W gave oxides, which can't grow in these cycles, so the growth of metallic Mo is probably false. The precursor's carbon has no sink in the model's main runs, so any that stays shuts the face, and limits the growth by assumption. A lack of deposition by the precursor alone, or a window's upper end, is therefore no sign that it's stable. In the other limit, if its carbon can also become graphite with no barrier, which may be too easy, the precursor alone first goes on depositing at 575 °C in rev-vdW-DF2. Only bare C atoms and chains become graphite, so any other fragments can jam the face, and delay that by over 100 K. At 275 and 450 °C in rev-vdW-DF2; 350 °C in r²SCAN+rVV10; 275 °C in optB88-vdW; 300 °C in RPBE the cycles don't settle, but swing, and their mean is given. Such swings need the model's uniform layer, and may not be real. Near or below the simulated amounts of O*, DFT's layers rebuild the face or react, so their saturation is unsure, and a real face may go on reacting.", "rev-vdW-DF2": {"outcomes": {"50 to 250 °C": "no growth of Mo, with solid MoO2 favoured", "275 to 425 °C": "self-limited growth, with solid MoO2 favoured", "450 to 650 °C": "self-limited growth"}, "°C": [100, 150, 200, 250, 300, 350, 400], "Mo in a cycle": [0, 0, 0, 0.11, 0.78, 1.1, 1.9], "Mo from the precursor alone, with no sink for its carbon": [0, 0, 0, 0, 0, 0, 0], "Mo from the precursor alone, if its residues can form solids, and its carbon graphite, with no barrier": [0, 0, 0, 0, 0, 0, 0], "where_the_layer_swings_from_cycle_to_cycle_so_that_the_last_ones'_mean_is_given": "275 and 450 °C", "C left in broken ligands by its first dose": [0, 0, 0, 0, 0.03, 0.19, 1.0], "at_250_°C_where_the_cycles_give_no_growth": {"left_on_each_nm2": {"O*": 16, "MoO(Cp)*": 2.2, "N*": 0.97, "NO*": 0.098}}}, "r²SCAN+rVV10": {"outcomes": {"50 to 250 °C": "no growth of Mo, with solid MoO2 favoured", "275 to 500 °C": "self-limited growth, with solid MoO2 favoured", "525 to 650 °C": "self-limited growth"}, "°C": [100, 150, 200, 250, 300, 350, 400], "Mo in a cycle": [0, 0, 0, 0.13, 0.67, 1.3, 1.6], "Mo from the precursor alone, with no sink for its carbon": [0, 0, 0, 0, 0, 0, 0], "Mo from the precursor alone, if its residues can form solids, and its carbon graphite, with no barrier": [0, 0, 0, 0, 0, 0, 0], "where_the_layer_swings_from_cycle_to_cycle_so_that_the_last_ones'_mean_is_given": "350 °C", "C left in broken ligands by its first dose": [0, 0, 0, 0, 0.0051, 0.04, 0.24], "at_250_°C_where_the_cycles_give_no_growth": {"left_on_each_nm2": {"O*": 16, "MoO(Cp)*": 2.2, "N*": 0.45, "H*": 0.3}, "most_limiting_step": "Mo(Cp)* → Mo* + (Cp)*, in the dose and purge of MoCp(CO)2(NO). Its barrier on the bare face is 0.18 eV. Made ten times faster both ways, it raises the growth a few cycles later from 0.13 to 0.36, the most of 33 tried that pile up no residue. Over the last 20 of 200 more cycles the mean growth is 0.33 with that haste, and 0.12 without. It makes a bare adatom, which real growth may not need."}}, "optB88-vdW": {"outcomes": {"50 to 250 °C": "no growth of Mo, with solid MoO2 favoured", "275 to 425 °C": "self-limited growth, with solid MoO2 favoured", "450 to 650 °C": "self-limited growth"}, "°C": [100, 150, 200, 250, 300, 350, 400], "Mo in a cycle": [0, 0, 0, 0.012, 0.58, 1.5, 1.8], "Mo from the precursor alone, with no sink for its carbon": [0, 0, 0, 0, 0, 0, 0], "Mo from the precursor alone, if its residues can form solids, and its carbon graphite, with no barrier": [0, 0, 0, 0, 0, 0, 0], "where_the_layer_swings_from_cycle_to_cycle_so_that_the_last_ones'_mean_is_given": "275 °C", "C left in broken ligands by its first dose": [0, 0, 0, 0, 0.039, 0.21, 0.89], "at_250_°C_where_the_cycles_give_no_growth": {"left_on_each_nm2": {"O*": 16, "MoO(Cp)*": 2.4, "N*": 0.14}, "most_limiting_step": "None was confirmed. Making 2 O* → O2* ten times faster both ways raises the growth a few cycles later from 0.012 to 0.02, the most of 24 tried that pile up no residue, but that gain fades. Over the last 20 of 200 more cycles the mean growth is 0.017 with that haste, and 0.012 without. No other step was followed so long."}}, "RPBE": {"outcomes": {"50 to 275 °C": "no growth of Mo, with solid Mo4O11 favoured", "300 to 450 °C": "self-limited growth, with solid Mo4O11 favoured", "475 to 650 °C": "self-limited growth"}, "°C": [100, 150, 200, 250, 300, 350, 400], "Mo in a cycle": [0, 0, 0, 0, 0.24, 0.67, 0.79], "Mo from the precursor alone, with no sink for its carbon": [0, 0, 0, 0, 0, 0, 0], "Mo from the precursor alone, if its residues can form solids, and its carbon graphite, with no barrier": [0, 0, 0, 0, 0, 0, 0], "still_changing_in_the_last_cycle": "325 °C", "earlier_cycles_that_did_grow_where_the_last_doesn't,_if_ten_or_more": {"275 °C": 15}, "where_the_layer_swings_from_cycle_to_cycle_so_that_the_last_ones'_mean_is_given": "300 °C", "C left in broken ligands by its first dose": [0, 0, 0, 0.0097, 0.096, 0.54, 2.1], "at_275_°C_where_the_cycles_give_no_growth": {"left_on_each_nm2": {"O*": 14, "N*": 5.7, "MoCpN(CO)*": 0.75}, "most_limiting_step": "The face is still slowly filling with C and O, of which the doses remove less than they bring."}}, "rev-vdW-DF2, if every adsorbate crowds every other": {"50 to 650 °C": "no growth of Mo, with solid MoO2 favoured"}}, "one_simulated_cycle": {"about": "Cycle 24 of rev-vdW-DF2's simulation at 350 °C, on each nm². Only the largest amounts are given.", "doses": [{"dose": "MoCp(CO)2(NO)", "gases_given_off_less_taken_up": {"CO(g)": 2.7, "MoCp(CO)2(NO)(g)": -1.6, "H2(g)": 1.1, "CO2(g)": 0.79, "CpH(g)": 0.44, "O2(g)": 0.11, "N2(g)": 0.1}, "left_after_its_purge": {"O*": 14, "N*": 4.1, "MoCpN(CO)2*": 0.88, "MoCpN(CO)*": 0.72}}, {"dose": "O3", "gases_given_off_less_taken_up": {"O2(g)": 23000000, "O3(g)": -15000000, "CO2(g)": 2.2, "NO(g)": 0.91, "MoCp(CO)2(NO)(g)": 0.47, "H2(g)": 0.33, "H2O(g)": 0.0082}, "left_after_its_purge": {"O*": 16, "N*": 4.3, "MoO(Cp)*": 0.99}}]}, "simulated_window_up_to_400_°C": {"rev-vdW-DF2": "none", "r²SCAN+rVV10": "none", "optB88-vdW": "none", "RPBE": "none", "agreement": "No functional has one.", "rev-vdW-DF2, if every adsorbate crowds every other": "none", "self-limited growth, without the window's other conditions": {"rev-vdW-DF2": "275 to 400 °C", "r²SCAN+rVV10": "275 to 400 °C", "optB88-vdW": "275 to 400 °C", "RPBE": "300 to 400 °C"}}}